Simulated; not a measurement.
{"formula": "Rb2CeAs2O6", "space_group": "P-3m1", "property": "relaxed structure and formation energy", "method": {"name": "r²SCAN", "program": "dft", "known_error": "On oxides and halides in our tests, it missed measured formation enthalpies by 0.07 eV per atom and volumes by 1% on average. Its competing phases and elements may have used any of our builds. Put on one zero, their energies agreed within 0.13 meV per atom in nine of ten, but about one magnetic run in fifty ended in another state."}, "notes": ["The hull is built from a list of measured and predicted phases of these elements, in the same method. Most of those were relaxed by a learned potential and then loosely by DFT, which in a few left the potential's cell as it was.", "The formation energy is relative to bcc Rb, fcc Ce, black As (not its usual form) and O₂ molecules.", "Our list of phases has no other structure of this formula, so none was compared.", "The gap in r²SCAN is typically 20 to 30% too narrow, by our tests."], "values": {"formation_energy_eV_per_atom": -2.181, "energy_above_hull_meV_per_atom": 28, "cohesive_energy_eV_per_atom": 4.75, "band_gap_eV": 1.59, "gap_is_direct": true, "least_direct_gap_eV": 1.59, "density_g_per_cm3": 4.04, "volume_Å3_per_atom": 20.83, "magnetic_order": "none", "dimensions_of_bonding": 3, "is_polar": false, "nearest_neighbours_Å": {"As–O": 1.77, "Ce–O": 2.25, "Rb–O": 3.02}, "neighbours": {"Rb": "9 O (6 at 3.02 and 3 at 3.12 Å), 5 As (4 at 3.51 and 1 at 3.82 Å) and 3 Ce at 3.77 Å", "Ce": "6 O at 2.25 Å [CeO₆ octahedron, angles 86 to 94°]", "As": "3 O at 1.77 Å and 5 Rb (4 at 3.51 and 1 at 3.82 Å)", "O": "1 As at 1.77 Å, 1 Ce at 2.25 Å and 3 Rb (2 at 3.02 and 1 at 3.12 Å)"}, "lowest_mixture_of_other_formulas": [{"formula": "RbAsO2", "space_group": "Pbcm", "share_of_atoms": 0.727, "formation_energy_eV_per_atom": -1.642, "structure_is_from": "the Materials Project"}, {"formula": "CeO2", "space_group": "Fm-3m", "share_of_atoms": 0.273, "formation_energy_eV_per_atom": -3.718, "structure_is_from": "the Materials Project"}], "energy_above_that_mixture_meV_per_atom": 28}, "structure": {"cell": {"a": 6.008, "c": 7.329}, "sites": [["Rb", "2d", "1/3", "2/3", 0.2029], ["Ce", "1a", 0, 0, 0], ["As", "2d", "1/3", "2/3", 0.7239], ["O", "6i", 0.1827, 0.8173, 0.835]], "relaxed_in": "r²SCAN", "before_relaxation": {"source": "a calculated one from the Alexandria database", "space_group": "C2/m", "cell": {"a": 10.53, "b": 6.084, "c": 7.375, "beta": 97.08}, "sites": [["Rb", "4i", 0.3155, 0, 0.793], ["Ce", "2a", 0, 0, 0], ["As", "4i", 0.3575, 0, 0.2791], ["O", "4i", 0.1954, 0, 0.1671], ["O", "8j", 0.0763, 0.2721, 0.833]]}}, "notes_on_the_results": {"notes": ["DFT reaches this structure both by itself and after a learned potential has taken the relaxation's first steps. No distortion of lower symmetry was looked for, except any that an order of spins or orbitals brings, so the crystal may be unstable against one.", "The crystal's relaxation began in space group C2/m with 11 atoms in the primitive cell, and ended within 0.03 Å of the higher symmetry of space group P-3m1.", "Through its 6 O, Ce shares corners with 6 As. Through its 3 O, As shares corners with 3 Ce. That count leaves out Rb.", "No moments survive from a start with parallel spins.", "The band gap is direct, at L. The conduction bands are as low at A, to within 0.01 eV."]}, "run_times": {"relaxation_and_ground_state": ["The learned potential PET-MAD, first guess at the structure, which DFT may not use (11 atoms): 13 s on 4 vCPUs (Intel Xeon).", "r²SCAN single point, 2 runs (11 atoms, 48 k-points, spin-polarised): 13 to 24 s each on 4 vCPUs (Intel Xeon).", "r²SCAN relaxation, 4 runs (11 atoms): from 8 s (36 k-points, 2 steps) to 15 s (48 k-points, 7 steps) on 4 vCPUs (Intel Xeon), summing to 47 s.", "r²SCAN relaxation (11 atoms, 180 k-points, 2 steps): 7 s on 16 vCPUs (Intel Xeon).", "r²SCAN single point with band energies (11 atoms, 48 k-points, bands at 90 k-points): 6 s on 16 vCPUs (Intel Xeon).", "r²SCAN single point with band energies, 2 runs (11 atoms, 48 k-points): 17 s (bands at 54 k-points) and 18 s (bands at 58 k-points) on 4 vCPUs (Intel Xeon).", "Together these used 12 vCPU-minutes."]}}